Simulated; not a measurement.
{"formula": "NiIn", "space_group": "Pm-3m", "property": "core-level shift in X-ray photoemission", "of": {"line": "In 3d", "reference": "indium, in space group 139"}, "method": {"name": "r²SCAN without spin–orbit coupling, with a core electron lifted to the Fermi level on one atom in a supercell of 32 atoms, and the valence electrons relaxed (ΔSCF). Our own script subtracts the reference crystal's result", "program": "VASP 6.6.1", "known_error": "In our tests on 43 lines of metals it missed the measured shifts by 0.3 eV on average, and Pd's and Pt's in intermetallics were about 0.6 too high."}, "notes": ["A positive shift is a higher binding energy than the reference's. The initial-state part is from the level's depth in the ground state, and the screening part is positive where the hole is screened less well than in the reference. Satellites, vibrations and surfaces are left out.", "The level's depth is from the crystal's own cell, and the screening part from two runs of the supercell with the same settings, with the hole and without. There the hole's atom is a species of its own, and the others may have softer PAW files.", "The reference was calculated at its measured structure.", "The remaining notes are on the crystal's structure and ground state.", "A real form can lie above another if it is made at high pressure or temperature. DFT can also misrank two forms, as r²SCAN puts rutile above anatase, and hcp Co above bcc."], "caution": "The crystal's structure or ground state is in some doubt; see the notes after the results.", "structure": {"cell": {"a": 3.114}, "sites": [["Ni", "1a", 0, 0, 0], ["In", "1b", 0.5, 0.5, 0.5]], "relaxed_in": "r²SCAN", "starting_structure": "a calculated one from the Materials Project"}, "values": {"binding_energy_from_the_fermi_level_eV": 443.88, "binding_energy_shift_eV": -0.02, "initial_state_part_eV": -0.1, "screening_part_eV": 0.08, "counted_from": "the Fermi level", "reference_counted_from": "the Fermi level"}, "ground_state": {"method": "r²SCAN", "program": "our DFT code", "energy_above_hull_meV_per_atom": 106, "magnetic_order": "none"}, "notes_on_the_results": {"notes": ["The remaining notes are on the crystal's structure and ground state.", "The crystal lies 106 meV per atom above another structure of this formula, one from the Materials Project in space group P6/mmm."]}, "run_times": {"this_property": ["VASP, r²SCAN ground state with its core levels, 2 runs: 15 s (2 atoms, 6,750 k-points) and 42 s (1 atom, 20×20×20 k-mesh) on 16 vCPUs (AMD EPYC).", "VASP, r²SCAN ΔSCF core-level binding energy from a ground state and a core-hole run, 2 runs: 3.0 min (32 atoms, 4×4×4 k-mesh) and 4.8 min (27 atoms, 75 k-points) on 16 vCPUs.", "Together these used 2.3 vCPU-hours.", "Its runs, timed or not, include those on its reference."]}}